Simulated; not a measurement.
{"formula": "MnCoAl2", "space_group": "P4/mmm", "property": "magnetic ground state among collinear orders", "method": {"name": "r²SCAN", "program": "dft", "known_error": "On metals of V to Ni other than oxides and halides in our tests, it told rightly whether a magnet has a net moment or is an antiferromagnet in 82 of 96, made strong magnets' net moments 14% too large on average, and gave moments to 13 of 22 that have no magnetic order. Its competing phases and elements may have used one too. Put on one zero, their energies agreed within 0.13 meV per atom in nine of ten, but about one magnetic run in fifty ended in another state."}, "notes": ["The moments are spins alone, and a site's is that within a sphere whose radius is about 0.4 of its atom's shortest bond.", "Moments that are too large can reverse the polarisation's sign, as they do in iron.", "r²SCAN puts the magnetic metals Cr, Fe and Co too low in energy beside many of their compounds, so one that has been made can seem unstable, most of all where that element is among its competing phases.", "In our tests r²SCAN made most magnetic metals' net moments too large, a few by over half. A weak moment can be several times too large, and even a large one may not be real."], "caution": "Some of these results are doubtful; see the notes after them.", "values": {"magnetic_order": "ferrimagnetic", "kind_of_order_is_decided_in_this_method": true, "net_moment_μB_per_formula_unit": 2.01, "magnetisation_T": 0.47, "site_moments_μB": {"Mn": 2.9, "Co": -0.93, "Al": -0.03}, "spin_polarisation_at_fermi_level_percent": -48, "list_of_orders": [{"order": "parallel spins on Mn with Co opposed", "energy_meV_per_magnetic_atom": 0}, {"order": "spins opposed in half of the Co–Mn pairs at 2.84 Å, all of the Mn–Mn pairs at 3.10 Å and none at 4.02 Å", "energy_meV_per_magnetic_atom": 89}, {"order": "spins opposed in none of the Co–Mn pairs at 2.84 Å, all of the Mn–Mn pairs at 3.10 Å and none at 4.02 Å", "energy_meV_per_magnetic_atom": 93}]}, "structure": {"cell": {"a": 4.021, "c": 3.092}, "sites": [["Mn", "1a", 0, 0, 0], ["Co", "1c", 0.5, 0.5, 0], ["Al", "2e", 0, 0.5, 0.5]], "relaxed_in": "r²SCAN", "starting_structure": "a calculated one from the Alexandria database"}, "ground_state": {"method": "r²SCAN", "program": "dft", "energy_above_hull_meV_per_atom": 58}, "notes_on_the_results": {"notes": ["By their coarse meshes of k-points, the list's energies can be several meV off.", "The polarisation is averaged over about 0.1 eV, and is negative since it favours the minority spin.", "Another structure of this formula, one from the Materials Project in space group P4/mmm too but with its atoms arranged differently, lies 37 meV per atom below the crystal.", "Spins are opposed in all of the Co–Mn pairs at 2.84 Å and in none of the Co–Co pairs at 3.09 Å.", "This is the lowest state found from 12 collinear starts. The list's distances and energies, per Mn or Co atom, are from rougher runs with fewer k-points, on the structure relaxed from parallel spins. With the two compared states relaxed and with the full k-points, the best other state whose large spins aren't parallel lies 84 meV per Mn or Co atom higher. The list leaves out further states, from +94 up."]}}